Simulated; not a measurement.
{"formula": "C9H11N3O2S", "space_group": "P-1", "property": "spin–orbit splittings at the band edges", "method": {"name": "r²SCAN with spin–orbit coupling", "program": "dft", "known_error": "In our tests on 11 semiconductors with no atom heavier than tellurium, r²SCAN's split-off energies were typically 5% under the measured ones (in Carrier and Wei, arXiv:cond-mat/0403409), while its gaps are usually too narrow, and its spin splittings have had only one test against measurement (Sakano et al., arXiv:1205.3005)."}, "notes": ["The bands, and so the gap, were made self-consistent with spin–orbit coupling, with no atom moved.", "The crystal has an inversion, which with time reversal keeps every level twofold, so no band's spins are split.", "Coordinates of k are in the reciprocal axes of the conventional cell.", "The remaining notes are on the crystal's structure and ground state.", "In a crystal of molecules, the gap in r²SCAN+rVV10 was typically 35 to 45% narrower than by G₀W₀ in our tests."], "values": {"r²SCAN_gap_without_the_coupling_eV": 2.08, "r²SCAN_gap_with_the_coupling_eV": 2.08, "valence_top_at": "zone-boundary point k = (0.5, 0, 0)", "conduction_bottom_at": "zone-boundary point k = (0, 0.5, 0.5)", "valence_spin_splitting_meV": 0, "valence_spin_splitting_coefficient_α_eV_Å": 0, "conduction_spin_splitting_meV": 0, "conduction_spin_splitting_coefficient_α_eV_Å": 0}, "structure": {"cell": {"a": 5.933, "b": 8.365, "c": 10.289, "alpha": 79.1, "beta": 73.94, "gamma": 81.18}, "sites": [["C", "2i", 0.0409, 0.44, 0.2255], ["C", "2i", 0.0522, 0.3584, 0.3545], ["C", "2i", 0.2076, 0.0572, 0.1618], ["C", "2i", 0.202, 0.5501, 0.1529], ["C", "2i", 0.2283, 0.3834, 0.4127], ["C", "2i", 0.3451, 0.9607, 0.3691], ["C", "2i", 0.3816, 0.5756, 0.21], ["C", "2i", 0.3922, 0.4905, 0.34], ["C", "2i", 0.4416, 0.3162, 0.8599], ["H", "2i", 0.076, 0.7265, 0.5904], ["H", "2i", 0.0915, 0.5823, 0.8214], ["H", "2i", 0.1215, 0.1535, 0.9828], ["H", "2i", 0.1215, 0.2398, 0.5856], ["H", "2i", 0.1906, 0.0156, 0.4382], ["H", "2i", 0.3125, 0.6992, 0.992], ["H", "2i", 0.3289, 0.8307, 0.3766], ["H", "2i", 0.308, 0.3073, 0.8074], ["H", "2i", 0.5023, 0.9721, 0.3996], ["H", "2i", 0.4691, 0.4899, 0.6165], ["H", "2i", 0.5246, 0.0924, 0.182], ["O", "2i", 0.1815, 0.6307, 0.0287], ["O", "2i", 0.2506, 0.3057, 0.5379], ["N", "2i", 0.2499, 0.1421, 0.0336], ["N", "2i", 0.3713, 0.0437, 0.23], ["N", "2i", 0.4341, 0.2335, 0.9806], ["S", "2i", 0.0515, 0.0253, 0.7732]], "relaxed_in": "r²SCAN+rVV10", "starting_structure": "a measured one from the Crystallography Open Database"}, "ground_state": {"method": "r²SCAN+rVV10", "program": "dft", "energy_above_hull_meV_per_atom": 226, "magnetic_order": "none"}, "notes_on_the_results": {"notes": ["Without the coupling, neither edge is a threefold level that lies clear of the other bands, so no split-off energy is given."]}, "run_times": {"this_property": ["r²SCAN single point, 2 runs (52 atoms): 5 s (24 k-points) and 22 s (84 k-points) on 16 vCPUs.", "r²SCAN single point with band energies, 3 runs (52 atoms, 24 k-points): from 12 s (bands at 15 k-points) to 27 s (bands at 86 k-points) on 16 vCPUs (Intel Xeon), summing to 54 s.", "r²SCAN+SOC single point with band energies (52 atoms, 24 k-points, with a search for the band edges over many further k-points): 34 s on 16 vCPUs (Intel Xeon).", "Together these used 31 vCPU-minutes."]}}